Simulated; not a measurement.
{"material": "amorphous Pr₀.₆La₀.₄O₁.₀₉N₀.₂₇ on 4H-SiC", "family": "amorphous insulators on GaN and silicon carbide", "design": {"channel": "4H-SiC", "host": "Pr", "guest": "La", "share": 0.4, "nitrogen": 0.2}, "what": "one periodic stack of amorphous Pr₀.₆La₀.₄O₁.₀₉N₀.₂₇ and 4H-SiC(0001), with two interfaces", "formula": "La15Pr22C120H24N13O48Si120", "method": "Quenched from the melt with the learned potential PET-MAD, and partly relaxed in r²SCAN (our DFT code) with the channel's inner planes held. The barriers use this stack's line-up, HSE06 edges for the channel, and dielectric-dependent PBE0 edges for the vibrating glass. The channel is two mirrored halves, whose backs are capped with hydrogen and face each other across a gap.", "check_against_measurements": {"summary": "Barriers for holes were compared with 18 photoemission values from three groups, mostly of simple oxides on GaN. A change of insulator within one group's values was 0.63 eV off, against 1.03 eV for predicting no change, but among the metal oxides alone it was hardly better than predicting no change. Barriers for electrons failed the same check (1.6 eV off, no better than no change), and oxynitrides, the interface's own dipole and the other properties are unchecked.", "properties": {"barrier for holes": {"bar": "missed, with an error in a change of 0.63 eV, where 0.5 was allowed and predicting no change gives 1.03", "least_change_taken_as_resolved": "0.65 eV"}}, "failed": {"barrier for electrons": "an error in a change of 1.63 eV, against a bar of 0.50 and 1.60 for predicting no change"}}, "known_limit": "Against 12 measured cases on GaN and SiC, ten of this method's conduction edges were within about 0.8 eV, as often high as low. MgO's was about 3 eV too low, and that of an oxide of Al and Ti 1.5 eV too high. So a change in the barrier for electrons between insulators was no better than predicting none. Where our DFT code holds a lanthanide's 4f shell in the core, it uses pslibrary's PAW files with an added f projector. That projector was set by agreement with VASP, so a repeat in VASP isn't wholly independent.", "caveats": ["The learned potential treated Pr as La. DFT has Pr with its 4f shell in the core, so the edges leave out any 4f levels.", "By our own rule, a cell is partly crystallised if its cations' strongest Bragg peak is over half a perfect crystal's. Glassy ones have 0.15 to 0.4 of it, and some lie between.", "The hybrid's gaps of these glasses can miss those of real films by about 2 eV either way. Silica's is 9.9 eV against a measured 8.9 (Afanas'ev and Stesmans, 2000), and MgO's barriers on GaN are 2.3 eV for holes and 0.1 for electrons, against a measured 1.2 and 2.8 (Supardan and colleagues, 2019)."], "quench_ps": 13.8, "partly_crystallised": false, "strongest_bragg_peak_of_the_cations": 0.333, "barriers_ev": {"electrons": -0.175, "holes": 0.353}, "r2scan_gap_at_one_k_point_ev": 1.513, "largest_force_left_ev_angstrom": 0.073, "structure_from_learned_potential": {"lattice_angstrom": [[9.228, 5.328, 0.0], [-9.228, 5.328, 0.0], [0.0, 0.0, 48.452]], "sites_fractional": [["Si", 0.9954, 0.4943, 0.5702], ["Si", 0.1661, 0.8364, 0.5658], ["Si", 0.9986, 0.0037, 0.5683], ["Si", 0.1777, 0.3366, 0.5698], ["Si", 0.3305, 0.6756, 0.5681], ["Si", 0.3547, 0.1679, 0.5615], ["Si", 0.5081, 0.5007, 0.5654], ["Si", 0.6637, 0.834, 0.5667], ["Si", 0.4988, 0.0215, 0.5619], ["Si", 0.6448, 0.3112, 0.5616], ["Si", 0.8337, 0.6689, 0.5665], ["Si", 0.8322, 0.167, 0.5649], ["C", 0.1603, 0.6645, 0.5544], ["C", 0.3264, 0.9938, 0.549], ["C", 0.1765, 0.1682, 0.5553], ["C", 0.3395, 0.5081, 0.5553], ["C", 0.4984, 0.843, 0.5547], ["C", 0.5001, 0.3397, 0.5486], ["C", 0.6684, 0.6703, 0.5529], ["C", 0.8321, 0.9999, 0.5532], ["C", 0.6726, 0.1668, 0.5487], ["C", 0.8241, 0.4913, 0.5555], ["C", 0.999, 0.8352, 0.5535], ["C", 0.0054, 0.3333, 0.5548], ["Si", 0.1651, 0.6654, 0.5147], ["Si", 0.3313, 0.9981, 0.5116], ["Si", 0.1682, 0.1669, 0.5146], ["Si", 0.3338, 0.5015, 0.5149], ["Si", 0.4996, 0.8351, 0.5142], ["Si", 0.4998, 0.335, 0.5113], ["Si", 0.6673, 0.6677, 0.5138], ["Si", 0.8332, 0.9996, 0.5141], ["Si", 0.6682, 0.1665, 0.5114], ["Si", 0.832, 0.4983, 0.5146], ["Si", 0.9996, 0.834, 0.5143], ["Si", 0.0019, 0.3341, 0.5149], ["C", 0.1667, 0.5, 0.5008], ["C", 0.3333, 0.8333, 0.5008], ["C", 0.1667, 1.0, 0.5008], ["C", 0.3333, 0.3333, 0.5008], ["C", 0.5, 0.6667, 0.5008], ["C", 0.5, 0.1667, 0.5008], ["C", 0.6667, 0.5, 0.5008], ["C", 0.8333, 0.8333, 0.5008], ["C", 0.6667, 1.0, 0.5008], ["C", 0.8333, 0.3333, 0.5008], ["C", 0.0, 0.6667, 0.5008], ["C", 0.0, 0.1667, 0.5008], ["Si", 0.1667, 0.5, 0.4617], ["Si", 0.3333, 0.8333, 0.4617], ["Si", 0.1667, 1.0, 0.4617], ["Si", 0.3333, 0.3333, 0.4617], ["Si", 0.5, 0.6667, 0.4617], ["Si", 0.5, 0.1667, 0.4617], ["Si", 0.6667, 0.5, 0.4617], ["Si", 0.8333, 0.8333, 0.4617], ["Si", 0.6667, 1.0, 0.4617], ["Si", 0.8333, 0.3333, 0.4617], ["Si", 0.0, 0.6667, 0.4617], ["Si", 0.0, 0.1667, 0.4617], ["C", 0.1667, 0.6667, 0.4486], ["C", 0.3333, 0.0, 0.4486], ["C", 0.1667, 0.1667, 0.4486], ["C", 0.3333, 0.5, 0.4486], ["C", 0.5, 0.8333, 0.4486], ["C", 0.5, 0.3333, 0.4486], ["C", 0.6667, 0.6667, 0.4486], ["C", 0.8333, 0.0, 0.4486], ["C", 0.6667, 0.1667, 0.4486], ["C", 0.8333, 0.5, 0.4486], ["C", 0.0, 0.8333, 0.4486], ["C", 0.0, 0.3333, 0.4486], ["Si", 0.1667, 0.6667, 0.4097], ["Si", 0.3333, 0.0, 0.4097], ["Si", 0.1667, 0.1667, 0.4097], ["Si", 0.3333, 0.5, 0.4097], ["Si", 0.5, 0.8333, 0.4097], ["Si", 0.5, 0.3333, 0.4097], ["Si", 0.6667, 0.6667, 0.4097], ["Si", 0.8333, 0.0, 0.4097], ["Si", 0.6667, 0.1667, 0.4097], ["Si", 0.8333, 0.5, 0.4097], ["Si", 0.0, 0.8333, 0.4097], ["Si", 0.0, 0.3333, 0.4097], ["C", 1.0, 0.5, 0.3968], ["C", 0.1667, 0.8333, 0.3968], ["C", 0.0, 0.0, 0.3968], ["C", 0.1667, 0.3333, 0.3968], ["C", 0.3333, 0.6667, 0.3968], ["C", 0.3333, 0.1667, 0.3968], ["C", 0.5, 0.5, 0.3968], ["C", 0.6667, 0.8333, 0.3968], ["C", 0.5, 1.0, 0.3968], ["C", 0.6667, 0.3333, 0.3968], ["C", 0.8333, 0.6667, 0.3968], ["C", 0.8333, 0.1667, 0.3968], ["Si", 1.0, 0.5, 0.3577], ["Si", 0.1667, 0.8333, 0.3577], ["Si", 0.0, 0.0, 0.3577], ["Si", 0.1667, 0.3333, 0.3577], ["Si", 0.3333, 0.6667, 0.3577], ["Si", 0.3333, 0.1667, 0.3577], ["Si", 0.5, 0.5, 0.3577], ["Si", 0.6667, 0.8333, 0.3577], ["Si", 0.5, 1.0, 0.3577], ["Si", 0.6667, 0.3333, 0.3577], ["Si", 0.8333, 0.6667, 0.3577], ["Si", 0.8333, 0.1667, 0.3577], ["C", 0.1667, 0.6667, 0.3447], ["C", 0.3333, 0.0, 0.3447], ["C", 0.1667, 0.1667, 0.3447], ["C", 0.3333, 0.5, 0.3447], ["C", 0.5, 0.8333, 0.3447], ["C", 0.5, 0.3333, 0.3447], ["C", 0.6667, 0.6667, 0.3447], ["C", 0.8333, 0.0, 0.3447], ["C", 0.6667, 0.1667, 0.3447], ["C", 0.8333, 0.5, 0.3447], ["C", 0.0, 0.8333, 0.3447], ["C", 0.0, 0.3333, 0.3447], ["H", 0.1667, 0.6667, 0.3226], ["H", 0.3333, 0.0, 0.3226], ["H", 0.1667, 0.1667, 0.3226], ["H", 0.3333, 0.5, 0.3226], ["H", 0.5, 0.8333, 0.3226], ["H", 0.5, 0.3333, 0.3226], ["H", 0.6667, 0.6667, 0.3226], ["H", 0.8333, 0.0, 0.3226], ["H", 0.6667, 0.1667, 0.3226], ["H", 0.8333, 0.5, 0.3226], ["H", 0.0, 0.8333, 0.3226], ["H", 0.0, 0.3333, 0.3226], ["Si", 0.0044, 0.495, 0.9998], ["Si", 0.1613, 0.829, 0.9985], ["Si", 0.9981, 0.9987, 0.9993], ["Si", 0.1697, 0.3321, 0.0006], ["Si", 0.3307, 0.6645, 0.0057], ["Si", 0.3323, 0.1667, 0.9985], ["Si", 0.4978, 0.5125, 0.9983], ["Si", 0.6659, 0.8365, 0.0009], ["Si", 0.4922, 0.9938, 0.999], ["Si", 0.6653, 0.3356, 0.9953], ["Si", 0.8302, 0.6691, 0.9991], ["Si", 0.8335, 0.1658, 0.9988], ["C", 0.1632, 0.6662, 0.0136], ["C", 0.3289, 0.9978, 0.012], ["C", 0.1662, 0.164, 0.0128], ["C", 0.3306, 0.4983, 0.0148], ["C", 0.4987, 0.8336, 0.0141], ["C", 0.4995, 0.3381, 0.0105], ["C", 0.6665, 0.6699, 0.0132], ["C", 0.8335, 0.0014, 0.013], ["C", 0.6632, 0.1655, 0.0106], ["C", 0.8344, 0.4999, 0.0108], ["C", 0.9982, 0.8325, 0.0126], ["C", 1.0, 0.3293, 0.0132], ["Si", 0.1658, 0.6667, 0.0525], ["Si", 0.3325, 0.0, 0.0514], ["Si", 0.1667, 0.1659, 0.0517], ["Si", 0.3331, 0.4994, 0.0529], ["Si", 0.4999, 0.8336, 0.0527], ["Si", 0.5004, 0.3344, 0.0505], ["Si", 0.6668, 0.6669, 0.0519], ["Si", 0.8338, 0.0006, 0.0518], ["Si", 0.6659, 0.167, 0.0507], ["Si", 0.8329, 0.4995, 0.0508], ["Si", 0.9997, 0.8333, 0.0516], ["Si", 0.9996, 0.3322, 0.0519], ["C", 0.1667, 0.5, 0.0648], ["C", 0.3333, 0.8333, 0.0648], ["C", 0.1667, 1.0, 0.0648], ["C", 0.3333, 0.3333, 0.0648], ["C", 0.5, 0.6667, 0.0648], ["C", 0.5, 0.1667, 0.0648], ["C", 0.6667, 0.5, 0.0648], ["C", 0.8333, 0.8333, 0.0648], ["C", 0.6667, 1.0, 0.0648], ["C", 0.8333, 0.3333, 0.0648], ["C", 0.0, 0.6667, 0.0648], ["C", 0.0, 0.1667, 0.0648], ["Si", 0.1667, 0.5, 0.1039], ["Si", 0.3333, 0.8333, 0.1039], ["Si", 0.1667, 1.0, 0.1039], ["Si", 0.3333, 0.3333, 0.1039], ["Si", 0.5, 0.6667, 0.1039], ["Si", 0.5, 0.1667, 0.1039], ["Si", 0.6667, 0.5, 0.1039], ["Si", 0.8333, 0.8333, 0.1039], ["Si", 0.6667, 1.0, 0.1039], ["Si", 0.8333, 0.3333, 0.1039], ["Si", 0.0, 0.6667, 0.1039], ["Si", 0.0, 0.1667, 0.1039], ["C", 0.1667, 0.6667, 0.1169], ["C", 0.3333, 0.0, 0.1169], ["C", 0.1667, 0.1667, 0.1169], ["C", 0.3333, 0.5, 0.1169], ["C", 0.5, 0.8333, 0.1169], ["C", 0.5, 0.3333, 0.1169], ["C", 0.6667, 0.6667, 0.1169], ["C", 0.8333, 0.0, 0.1169], ["C", 0.6667, 0.1667, 0.1169], ["C", 0.8333, 0.5, 0.1169], ["C", 0.0, 0.8333, 0.1169], ["C", 0.0, 0.3333, 0.1169], ["Si", 0.1667, 0.6667, 0.1559], ["Si", 0.3333, 0.0, 0.1559], ["Si", 0.1667, 0.1667, 0.1559], ["Si", 0.3333, 0.5, 0.1559], ["Si", 0.5, 0.8333, 0.1559], ["Si", 0.5, 0.3333, 0.1559], ["Si", 0.6667, 0.6667, 0.1559], ["Si", 0.8333, 0.0, 0.1559], ["Si", 0.6667, 0.1667, 0.1559], ["Si", 0.8333, 0.5, 0.1559], ["Si", 0.0, 0.8333, 0.1559], ["Si", 0.0, 0.3333, 0.1559], ["C", 1.0, 0.5, 0.1688], ["C", 0.1667, 0.8333, 0.1688], ["C", 0.0, 0.0, 0.1688], ["C", 0.1667, 0.3333, 0.1688], ["C", 0.3333, 0.6667, 0.1688], ["C", 0.3333, 0.1667, 0.1688], ["C", 0.5, 0.5, 0.1688], ["C", 0.6667, 0.8333, 0.1688], ["C", 0.5, 1.0, 0.1688], ["C", 0.6667, 0.3333, 0.1688], ["C", 0.8333, 0.6667, 0.1688], ["C", 0.8333, 0.1667, 0.1688], ["Si", 1.0, 0.5, 0.2079], ["Si", 0.1667, 0.8333, 0.2079], ["Si", 0.0, 0.0, 0.2079], ["Si", 0.1667, 0.3333, 0.2079], ["Si", 0.3333, 0.6667, 0.2079], ["Si", 0.3333, 0.1667, 0.2079], ["Si", 0.5, 0.5, 0.2079], ["Si", 0.6667, 0.8333, 0.2079], ["Si", 0.5, 1.0, 0.2079], ["Si", 0.6667, 0.3333, 0.2079], ["Si", 0.8333, 0.6667, 0.2079], ["Si", 0.8333, 0.1667, 0.2079], ["C", 0.1667, 0.6667, 0.2209], ["C", 0.3333, 0.0, 0.2209], ["C", 0.1667, 0.1667, 0.2209], ["C", 0.3333, 0.5, 0.2209], ["C", 0.5, 0.8333, 0.2209], ["C", 0.5, 0.3333, 0.2209], ["C", 0.6667, 0.6667, 0.2209], ["C", 0.8333, 0.0, 0.2209], ["C", 0.6667, 0.1667, 0.2209], ["C", 0.8333, 0.5, 0.2209], ["C", 0.0, 0.8333, 0.2209], ["C", 0.0, 0.3333, 0.2209], ["H", 0.1667, 0.6667, 0.243], ["H", 0.3333, 0.0, 0.243], ["H", 0.1667, 0.1667, 0.243], ["H", 0.3333, 0.5, 0.243], ["H", 0.5, 0.8333, 0.243], ["H", 0.5, 0.3333, 0.243], ["H", 0.6667, 0.6667, 0.243], ["H", 0.8333, 0.0, 0.243], ["H", 0.6667, 0.1667, 0.243], ["H", 0.8333, 0.5, 0.243], ["H", 0.0, 0.8333, 0.243], ["H", 0.0, 0.3333, 0.243], ["N", 0.6758, 0.3905, 0.7097], ["N", 0.6066, 0.0996, 0.8551], ["La", 0.862, 0.0957, 0.7338], ["O", 0.8412, 0.1682, 0.9647], ["Pr", 0.4199, 0.1587, 0.8703], ["O", 0.8383, 0.6716, 0.6002], ["Pr", 0.0465, 0.2955, 0.9325], ["N", 0.0051, 0.0312, 0.7682], ["N", 0.214, 0.5648, 0.9093], ["O", 0.7869, 0.0943, 0.7808], ["O", 0.4391, 0.9343, 0.6613], ["O", 0.1616, 0.8416, 0.7754], ["Pr", 0.4843, 0.1489, 0.6868], ["N", 0.5002, 0.1667, 0.5873], ["N", 0.6675, 0.3406, 0.9596], ["Pr", 0.6064, 0.0911, 0.807], ["N", 0.8322, 0.8559, 0.708], ["La", 0.3454, 0.4935, 0.8802], ["O", 0.5311, 0.4775, 0.5983], ["La", 0.3576, 0.8996, 0.7451], ["N", 0.4834, 0.5981, 0.6735], ["O", 0.5272, 0.5827, 0.8444], ["Pr", 0.0188, 0.3002, 0.7961], ["O", 0.3317, 0.6938, 0.6021], ["O", 0.9137, 0.343, 0.7356], ["O", 0.2812, 0.2556, 0.8958], ["O", 0.7434, 0.9803, 0.6513], ["O", 0.7997, 0.1673, 0.5979], ["N", 0.9797, 0.4872, 0.6057], ["La", 0.7011, 0.6046, 0.691], ["O", 0.9422, 0.5861, 0.8528], ["O", 0.3322, 0.6898, 0.8537], ["O", 0.3012, 0.9555, 0.8977], ["Pr", 0.7887, 0.8387, 0.9328], ["Pr", 0.827, 0.3247, 0.8642], ["La", 0.2436, 0.1218, 0.7906], ["O", 0.3553, 0.71, 0.7182], ["O", 0.1288, 0.5031, 0.6612], ["O", 0.1474, 0.5502, 0.7974], ["La", 0.7379, 0.4294, 0.6201], ["Pr", 0.6921, 0.2997, 0.7522], ["O", 0.568, 0.6122, 0.9045], ["Pr", 0.9816, 0.6183, 0.8055], ["Pr", 0.3777, 0.6015, 0.8105], ["O", 0.1498, 0.8118, 0.9649], ["La", 0.5845, 0.9982, 0.6239], ["O", 0.9737, 0.0526, 0.9106], ["O", 0.9445, 0.7385, 0.9065], ["N", 0.6092, 0.0658, 0.7205], ["O", 0.0348, 0.2315, 0.6935], ["Pr", 0.8394, 0.843, 0.6321], ["O", 0.6576, 0.8512, 0.9677], ["La", 0.4846, 0.3827, 0.9378], ["O", 0.3289, 0.1612, 0.9643], ["Pr", 0.1624, 0.7141, 0.8819], ["O", 0.8137, 0.8822, 0.8506], ["Pr", 0.2597, 0.4896, 0.6985], ["Pr", 0.8691, 0.3739, 0.6885], ["O", 0.824, 0.6778, 0.9653], ["N", 0.9952, 0.0193, 0.6031], ["O", 0.2614, 0.3491, 0.7953], ["O", 0.9992, 0.2527, 0.8449], ["La", 0.5811, 0.87, 0.8661], ["O", 0.5997, 0.8988, 0.9133], ["O", 0.8266, 0.6986, 0.7843], ["La", 0.0414, 0.0832, 0.8658], ["O", 0.1936, 0.8689, 0.5989], ["O", 0.8149, 0.3596, 0.8024], ["O", 0.4735, 0.9656, 0.9657], ["O", 0.0301, 0.4902, 0.9666], ["O", 0.8587, 0.5731, 0.6584], ["Pr", 0.0961, 0.0428, 0.69], ["O", 0.6477, 0.8203, 0.6004], ["Pr", 0.6496, 0.1251, 0.9357], ["Pr", 0.1157, 0.6946, 0.6361], ["O", 0.2251, 0.0777, 0.8377], ["O", 0.2505, 0.9904, 0.7163], ["O", 0.4618, 0.1267, 0.7745], ["O", 0.1902, 0.3385, 0.9675], ["Pr", 0.1622, 0.984, 0.9341], ["O", 0.0752, 0.9104, 0.6504], ["O", 0.6382, 0.3774, 0.8824], ["N", 0.1965, 0.338, 0.6051], ["Pr", 0.5774, 0.8592, 0.6907], ["O", 0.3098, 0.2001, 0.6637], ["N", 0.4876, 0.5485, 0.9644], ["O", 0.698, 0.2459, 0.6523], ["La", 0.4089, 0.7092, 0.9444], ["Pr", 0.2332, 0.1018, 0.6204], ["La", 0.9753, 0.825, 0.7474], ["O", 0.9937, 0.9935, 0.9656], ["La", 0.9915, 0.2729, 0.6301], ["O", 0.5605, 0.8486, 0.808], ["Pr", 0.8964, 0.5425, 0.9389], ["La", 0.7345, 0.6191, 0.8702], ["O", 0.8583, 0.3173, 0.9112], ["Pr", 0.7954, 0.8852, 0.8018], ["La", 0.4007, 0.5496, 0.6264]]}, "structure_after_r2scan": {"lattice_angstrom": [[9.228, 5.328, 0.0], [-9.228, 5.328, 0.0], [0.0, 0.0, 48.452]], "sites_fractional": [["Si", 0.9945, 0.4932, 0.57], ["Si", 0.1672, 0.8364, 0.5655], ["Si", 0.9983, 0.0043, 0.5684], ["Si", 0.1794, 0.3353, 0.5698], ["Si", 0.3302, 0.6745, 0.5685], ["Si", 0.354, 0.1673, 0.5612], ["Si", 0.5092, 0.4996, 0.5654], ["Si", 0.6637, 0.8318, 0.5672], ["Si", 0.4986, 0.0208, 0.5621], ["Si", 0.6447, 0.3109, 0.5613], ["Si", 0.8345, 0.6687, 0.5668], ["Si", 0.8302, 0.165, 0.5645], ["C", 0.1608, 0.664, 0.5545], ["C", 0.3268, 0.9936, 0.5489], ["C", 0.1754, 0.1672, 0.555], ["C", 0.34, 0.5073, 0.5555], ["C", 0.4987, 0.8414, 0.5552], ["C", 0.5, 0.3389, 0.5487], ["C", 0.6692, 0.6694, 0.553], ["C", 0.831, 0.9983, 0.5533], ["C", 0.6715, 0.166, 0.5487], ["C", 0.825, 0.4919, 0.5554], ["C", 0.9996, 0.8354, 0.5537], ["C", 0.005, 0.332, 0.555], ["Si", 0.165, 0.6652, 0.5148], ["Si", 0.3312, 0.9979, 0.5116], ["Si", 0.1684, 0.1665, 0.5145], ["Si", 0.3341, 0.5015, 0.515], ["Si", 0.4997, 0.8354, 0.5144], ["Si", 0.4999, 0.3351, 0.5113], ["Si", 0.6674, 0.6676, 0.514], ["Si", 0.8329, 0.999, 0.5142], ["Si", 0.6681, 0.1664, 0.5114], ["Si", 0.8314, 0.4978, 0.5146], ["Si", 0.9996, 0.8339, 0.5144], ["Si", 0.002, 0.3337, 0.515], ["C", 0.1667, 0.5, 0.5008], ["C", 0.3333, 0.8333, 0.5008], ["C", 0.1667, 1.0, 0.5008], ["C", 0.3333, 0.3333, 0.5008], ["C", 0.5, 0.6667, 0.5008], ["C", 0.5, 0.1667, 0.5008], ["C", 0.6667, 0.5, 0.5008], ["C", 0.8333, 0.8333, 0.5008], ["C", 0.6667, 1.0, 0.5008], ["C", 0.8333, 0.3333, 0.5008], ["C", 0.0, 0.6667, 0.5008], ["C", 0.0, 0.1667, 0.5008], ["Si", 0.1667, 0.5, 0.4617], ["Si", 0.3333, 0.8333, 0.4617], ["Si", 0.1667, 1.0, 0.4617], ["Si", 0.3333, 0.3333, 0.4617], ["Si", 0.5, 0.6667, 0.4617], ["Si", 0.5, 0.1667, 0.4617], ["Si", 0.6667, 0.5, 0.4617], ["Si", 0.8333, 0.8333, 0.4617], ["Si", 0.6667, 1.0, 0.4617], ["Si", 0.8333, 0.3333, 0.4617], ["Si", 0.0, 0.6667, 0.4617], ["Si", 0.0, 0.1667, 0.4617], ["C", 0.1667, 0.6667, 0.4486], ["C", 0.3333, 0.0, 0.4486], ["C", 0.1667, 0.1667, 0.4486], ["C", 0.3333, 0.5, 0.4486], ["C", 0.5, 0.8333, 0.4486], ["C", 0.5, 0.3333, 0.4486], ["C", 0.6667, 0.6667, 0.4486], ["C", 0.8333, 0.0, 0.4486], ["C", 0.6667, 0.1667, 0.4486], ["C", 0.8333, 0.5, 0.4486], ["C", 0.0, 0.8333, 0.4486], ["C", 0.0, 0.3333, 0.4486], ["Si", 0.1667, 0.6667, 0.4097], ["Si", 0.3333, 0.0, 0.4097], ["Si", 0.1667, 0.1667, 0.4097], ["Si", 0.3333, 0.5, 0.4097], ["Si", 0.5, 0.8333, 0.4097], ["Si", 0.5, 0.3333, 0.4097], ["Si", 0.6667, 0.6667, 0.4097], ["Si", 0.8333, 0.0, 0.4097], ["Si", 0.6667, 0.1667, 0.4097], ["Si", 0.8333, 0.5, 0.4097], ["Si", 0.0, 0.8333, 0.4097], ["Si", 0.0, 0.3333, 0.4097], ["C", 1.0, 0.5, 0.3968], ["C", 0.1667, 0.8333, 0.3968], ["C", 0.0, 0.0, 0.3968], ["C", 0.1667, 0.3333, 0.3968], ["C", 0.3333, 0.6667, 0.3968], ["C", 0.3333, 0.1667, 0.3968], ["C", 0.5, 0.5, 0.3968], ["C", 0.6667, 0.8333, 0.3968], ["C", 0.5, 1.0, 0.3968], ["C", 0.6667, 0.3333, 0.3968], ["C", 0.8333, 0.6667, 0.3968], ["C", 0.8333, 0.1667, 0.3968], ["Si", 1.0, 0.5, 0.3577], ["Si", 0.1667, 0.8333, 0.3577], ["Si", 0.0, 0.0, 0.3577], ["Si", 0.1667, 0.3333, 0.3577], ["Si", 0.3333, 0.6667, 0.3577], ["Si", 0.3333, 0.1667, 0.3577], ["Si", 0.5, 0.5, 0.3577], ["Si", 0.6667, 0.8333, 0.3577], ["Si", 0.5, 1.0, 0.3577], ["Si", 0.6667, 0.3333, 0.3577], ["Si", 0.8333, 0.6667, 0.3577], ["Si", 0.8333, 0.1667, 0.3577], ["C", 0.1667, 0.6667, 0.3447], ["C", 0.3333, 0.0, 0.3447], ["C", 0.1667, 0.1667, 0.3447], ["C", 0.3333, 0.5, 0.3447], ["C", 0.5, 0.8333, 0.3447], ["C", 0.5, 0.3333, 0.3447], ["C", 0.6667, 0.6667, 0.3447], ["C", 0.8333, 0.0, 0.3447], ["C", 0.6667, 0.1667, 0.3447], ["C", 0.8333, 0.5, 0.3447], ["C", 0.0, 0.8333, 0.3447], ["C", 0.0, 0.3333, 0.3447], ["H", 0.1667, 0.6667, 0.3226], ["H", 0.3333, 0.0, 0.3226], ["H", 0.1667, 0.1667, 0.3226], ["H", 0.3333, 0.5, 0.3226], ["H", 0.5, 0.8333, 0.3226], ["H", 0.5, 0.3333, 0.3226], ["H", 0.6667, 0.6667, 0.3226], ["H", 0.8333, 0.0, 0.3226], ["H", 0.6667, 0.1667, 0.3226], ["H", 0.8333, 0.5, 0.3226], ["H", 0.0, 0.8333, 0.3226], ["H", 0.0, 0.3333, 0.3226], ["Si", 0.0046, 0.4946, 0.9996], ["Si", 0.1629, 0.8312, 0.9986], ["Si", 0.9992, 0.9974, 0.9996], ["Si", 0.1679, 0.3296, 0.0007], ["Si", 0.3308, 0.6634, 0.0099], ["Si", 0.3331, 0.167, 0.9989], ["Si", 0.4994, 0.5126, 0.9987], ["Si", 0.6691, 0.8358, 0.0011], ["Si", 0.4932, 0.995, 0.9989], ["Si", 0.6661, 0.3354, 0.9955], ["Si", 0.831, 0.6687, 0.9994], ["Si", 0.8361, 0.1657, 0.999], ["C", 0.1648, 0.6664, 0.0132], ["C", 0.3306, 0.9985, 0.0122], ["C", 0.1666, 0.1634, 0.013], ["C", 0.3303, 0.4971, 0.0149], ["C", 0.4989, 0.8324, 0.0137], ["C", 0.5003, 0.338, 0.0107], ["C", 0.6674, 0.6693, 0.0136], ["C", 0.835, 0.0013, 0.0132], ["C", 0.6647, 0.1651, 0.0105], ["C", 0.8355, 0.4998, 0.0108], ["C", 0.9991, 0.8315, 0.0129], ["C", 0.0006, 0.33, 0.0133], ["Si", 0.1652, 0.6668, 0.0529], ["Si", 0.3326, 0.0004, 0.0513], ["Si", 0.1662, 0.1654, 0.0516], ["Si", 0.3328, 0.4983, 0.0534], ["Si", 0.5006, 0.8339, 0.0531], ["Si", 0.5007, 0.3345, 0.0505], ["Si", 0.6674, 0.6668, 0.0519], ["Si", 0.8344, 0.0004, 0.0518], ["Si", 0.666, 0.1671, 0.0506], ["Si", 0.8329, 0.4991, 0.0507], ["Si", 0.9999, 0.8335, 0.0516], ["Si", 0.9992, 0.3318, 0.0518], ["C", 0.1667, 0.5, 0.0648], ["C", 0.3333, 0.8333, 0.0648], ["C", 0.1667, 1.0, 0.0648], ["C", 0.3333, 0.3333, 0.0648], ["C", 0.5, 0.6667, 0.0648], ["C", 0.5, 0.1667, 0.0648], ["C", 0.6667, 0.5, 0.0648], ["C", 0.8333, 0.8333, 0.0648], ["C", 0.6667, 1.0, 0.0648], ["C", 0.8333, 0.3333, 0.0648], ["C", 0.0, 0.6667, 0.0648], ["C", 0.0, 0.1667, 0.0648], ["Si", 0.1667, 0.5, 0.1039], ["Si", 0.3333, 0.8333, 0.1039], ["Si", 0.1667, 1.0, 0.1039], ["Si", 0.3333, 0.3333, 0.1039], ["Si", 0.5, 0.6667, 0.1039], ["Si", 0.5, 0.1667, 0.1039], ["Si", 0.6667, 0.5, 0.1039], ["Si", 0.8333, 0.8333, 0.1039], ["Si", 0.6667, 1.0, 0.1039], ["Si", 0.8333, 0.3333, 0.1039], ["Si", 0.0, 0.6667, 0.1039], ["Si", 0.0, 0.1667, 0.1039], ["C", 0.1667, 0.6667, 0.1169], ["C", 0.3333, 0.0, 0.1169], ["C", 0.1667, 0.1667, 0.1169], ["C", 0.3333, 0.5, 0.1169], ["C", 0.5, 0.8333, 0.1169], ["C", 0.5, 0.3333, 0.1169], ["C", 0.6667, 0.6667, 0.1169], ["C", 0.8333, 0.0, 0.1169], ["C", 0.6667, 0.1667, 0.1169], ["C", 0.8333, 0.5, 0.1169], ["C", 0.0, 0.8333, 0.1169], ["C", 0.0, 0.3333, 0.1169], ["Si", 0.1667, 0.6667, 0.1559], ["Si", 0.3333, 0.0, 0.1559], ["Si", 0.1667, 0.1667, 0.1559], ["Si", 0.3333, 0.5, 0.1559], ["Si", 0.5, 0.8333, 0.1559], ["Si", 0.5, 0.3333, 0.1559], ["Si", 0.6667, 0.6667, 0.1559], ["Si", 0.8333, 0.0, 0.1559], ["Si", 0.6667, 0.1667, 0.1559], ["Si", 0.8333, 0.5, 0.1559], ["Si", 0.0, 0.8333, 0.1559], ["Si", 0.0, 0.3333, 0.1559], ["C", 1.0, 0.5, 0.1688], ["C", 0.1667, 0.8333, 0.1688], ["C", 0.0, 0.0, 0.1688], ["C", 0.1667, 0.3333, 0.1688], ["C", 0.3333, 0.6667, 0.1688], ["C", 0.3333, 0.1667, 0.1688], ["C", 0.5, 0.5, 0.1688], ["C", 0.6667, 0.8333, 0.1688], ["C", 0.5, 1.0, 0.1688], ["C", 0.6667, 0.3333, 0.1688], ["C", 0.8333, 0.6667, 0.1688], ["C", 0.8333, 0.1667, 0.1688], ["Si", 1.0, 0.5, 0.2079], ["Si", 0.1667, 0.8333, 0.2079], ["Si", 0.0, 0.0, 0.2079], ["Si", 0.1667, 0.3333, 0.2079], ["Si", 0.3333, 0.6667, 0.2079], ["Si", 0.3333, 0.1667, 0.2079], ["Si", 0.5, 0.5, 0.2079], ["Si", 0.6667, 0.8333, 0.2079], ["Si", 0.5, 1.0, 0.2079], ["Si", 0.6667, 0.3333, 0.2079], ["Si", 0.8333, 0.6667, 0.2079], ["Si", 0.8333, 0.1667, 0.2079], ["C", 0.1667, 0.6667, 0.2209], ["C", 0.3333, 0.0, 0.2209], ["C", 0.1667, 0.1667, 0.2209], ["C", 0.3333, 0.5, 0.2209], ["C", 0.5, 0.8333, 0.2209], ["C", 0.5, 0.3333, 0.2209], ["C", 0.6667, 0.6667, 0.2209], ["C", 0.8333, 0.0, 0.2209], ["C", 0.6667, 0.1667, 0.2209], ["C", 0.8333, 0.5, 0.2209], ["C", 0.0, 0.8333, 0.2209], ["C", 0.0, 0.3333, 0.2209], ["H", 0.1667, 0.6667, 0.243], ["H", 0.3333, 0.0, 0.243], ["H", 0.1667, 0.1667, 0.243], ["H", 0.3333, 0.5, 0.243], ["H", 0.5, 0.8333, 0.243], ["H", 0.5, 0.3333, 0.243], ["H", 0.6667, 0.6667, 0.243], ["H", 0.8333, 0.0, 0.243], ["H", 0.6667, 0.1667, 0.243], ["H", 0.8333, 0.5, 0.243], ["H", 0.0, 0.8333, 0.243], ["H", 0.0, 0.3333, 0.243], ["N", 0.6769, 0.3888, 0.709], ["N", 0.618, 0.0974, 0.8556], ["La", 0.9031, 0.1118, 0.7355], ["O", 0.8495, 0.1705, 0.965], ["Pr", 0.4311, 0.1538, 0.8715], ["O", 0.8403, 0.6708, 0.6006], ["Pr", 0.057, 0.3082, 0.9314], ["N", 0.0238, 0.0287, 0.7725], ["N", 0.2348, 0.5613, 0.9097], ["O", 0.8195, 0.1123, 0.7821], ["O", 0.455, 0.929, 0.6636], ["O", 0.1802, 0.8405, 0.7781], ["Pr", 0.4936, 0.1443, 0.687], ["N", 0.4998, 0.1655, 0.5874], ["N", 0.6683, 0.3408, 0.9599], ["Pr", 0.6301, 0.0988, 0.8072], ["N", 0.8571, 0.8661, 0.7108], ["La", 0.3566, 0.4908, 0.8786], ["O", 0.5338, 0.4755, 0.5984], ["La", 0.381, 0.898, 0.7483], ["N", 0.498, 0.6009, 0.6731], ["O", 0.5492, 0.6153, 0.8447], ["Pr", 0.0382, 0.3007, 0.8027], ["O", 0.3286, 0.6903, 0.6026], ["O", 0.9269, 0.3488, 0.7319], ["O", 0.2991, 0.2564, 0.8981], ["O", 0.7612, 0.9903, 0.6522], ["O", 0.7952, 0.1635, 0.5976], ["N", 0.9761, 0.4815, 0.6055], ["La", 0.7111, 0.6092, 0.6927], ["O", 0.9609, 0.5976, 0.8547], ["O", 0.34, 0.6971, 0.8532], ["O", 0.3064, 0.9513, 0.8992], ["Pr", 0.8019, 0.8435, 0.9337], ["Pr", 0.8328, 0.3302, 0.8639], ["La", 0.2659, 0.1299, 0.7923], ["O", 0.3817, 0.7147, 0.7212], ["O", 0.1259, 0.4976, 0.6623], ["O", 0.1551, 0.5451, 0.797], ["La", 0.7344, 0.4262, 0.6203], ["Pr", 0.7026, 0.2899, 0.7494], ["O", 0.5792, 0.619, 0.9048], ["Pr", 0.9945, 0.6166, 0.8074], ["Pr", 0.3887, 0.6132, 0.8102], ["O", 0.153, 0.815, 0.9651], ["La", 0.5906, 0.9941, 0.6252], ["O", 0.9883, 0.0619, 0.9117], ["O", 0.9401, 0.7421, 0.9082], ["N", 0.6214, 0.0679, 0.7223], ["O", 0.0972, 0.2345, 0.7024], ["Pr", 0.847, 0.8452, 0.6318], ["O", 0.6619, 0.8514, 0.9681], ["La", 0.4854, 0.3857, 0.9384], ["O", 0.3322, 0.1628, 0.9648], ["Pr", 0.1768, 0.7119, 0.883], ["O", 0.8309, 0.899, 0.8485], ["Pr", 0.2723, 0.4948, 0.6981], ["Pr", 0.8727, 0.3805, 0.6866], ["O", 0.8218, 0.6755, 0.9658], ["N", 0.9964, 0.0251, 0.6033], ["O", 0.2829, 0.3556, 0.8], ["O", 0.0317, 0.2758, 0.8513], ["La", 0.5929, 0.8706, 0.8673], ["O", 0.6125, 0.9034, 0.9139], ["O", 0.8441, 0.6967, 0.7858], ["La", 0.0554, 0.0852, 0.867], ["O", 0.1964, 0.8685, 0.5987], ["O", 0.8354, 0.3566, 0.8107], ["O", 0.4779, 0.9665, 0.9657], ["O", 0.0316, 0.493, 0.9665], ["O", 0.8641, 0.5722, 0.6586], ["Pr", 0.1179, 0.0333, 0.6904], ["O", 0.6483, 0.8161, 0.601], ["Pr", 0.6633, 0.131, 0.9371], ["Pr", 0.1121, 0.6883, 0.6345], ["O", 0.2482, 0.0889, 0.8396], ["O", 0.2689, 0.9904, 0.7184], ["O", 0.4838, 0.1339, 0.7768], ["O", 0.1885, 0.3344, 0.9678], ["Pr", 0.1704, 0.9905, 0.9347], ["O", 0.0786, 0.8998, 0.6495], ["O", 0.6456, 0.385, 0.8801], ["N", 0.2022, 0.3359, 0.6052], ["Pr", 0.5945, 0.8661, 0.6928], ["O", 0.3235, 0.1858, 0.6625], ["N", 0.4853, 0.5496, 0.9652], ["O", 0.6989, 0.2424, 0.652], ["La", 0.4264, 0.718, 0.9441], ["Pr", 0.2345, 0.0939, 0.62], ["La", 0.9999, 0.828, 0.7501], ["O", 0.9957, 0.9883, 0.9661], ["La", 0.9921, 0.2677, 0.6276], ["O", 0.5619, 0.8495, 0.7986], ["Pr", 0.8915, 0.5401, 0.9391], ["La", 0.7485, 0.6276, 0.8703], ["O", 0.8632, 0.3285, 0.9121], ["Pr", 0.7993, 0.8798, 0.8005], ["La", 0.4054, 0.5495, 0.6263]]}, "definitions": "The barrier for holes is the channel's valence edge less the insulator's, and that for electrons is the insulator's conduction edge less the channel's. By our own rule, the glass's valence edge passes over one filled level for every 20 anions, which in oxides usually puts it 0.2 to 0.7 eV under the highest, and with nitrogen can put it further. Its conduction edge passes over up to as many empty levels that are spread over fewer than ten atoms.", "run_times": ["r²SCAN and HSE06 on the channel's crystal in our DFT code (8 atoms): 8 s on 16 vCPUs (Intel Xeon).", "melt, quench and vibrations of the glass with PET-MAD, 6 runs (90 atoms): 618 to 2,422 s each on 4 vCPUs (AMD EPYC, Intel Xeon).", "r²SCAN relaxation of the glass in our DFT code, 6 runs (90 atoms): 426 to 1,039 s each on 16 vCPUs (Intel Xeon).", "levels of the glass in our DFT code, once with HSE06 and twice with dielectric-dependent PBE0, 6 runs (90 atoms): 264 to 1,221 s each on 16 vCPUs (AMD EPYC, Intel Xeon).", "melt and quench of the insulator on the channel with PET-MAD, 10 runs (266 atoms): 526 to 1,478 s each on 16 vCPUs (AMD EPYC, Intel Xeon).", "r²SCAN relaxation of the stack in our DFT code, 10 runs (362 atoms): 321 to 857 s each on 16 vCPUs (AMD EPYC, Intel Xeon)."]}